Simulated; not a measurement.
{"formula": "Li2Pd5Sn", "space_group": "I4/mmm", "property": "Mössbauer parameters", "of": {"nucleus": "119Sn"}, "method": {"name": "r²SCAN", "program": "dft", "known_error": "In our tests its isomer shifts missed 27 measured ones by 0.12 mm/s on average, and its splittings were typically a quarter off, and too large for tin(II)."}, "notes": ["The parameters are for atoms at rest. Velocities are for the γ ray of 23.87 keV. The splitting has the sign of eQVzz, for the excited level's tabulated quadrupole moment Q of −132 mb (Stone, IAEA, INDC(NDS)-0833, 2021).", "The isomer shift is against CaSnO₃ or SnO₂, from the density at the nucleus by a straight line that is fitted to the measured shifts of 27 sites. How well it ranks similar crystals hasn't been tested.", "Spin–orbit coupling is left out, which can move the gradients at and beside Sn. In our tests it moved some heavy elements' by next to nothing, and Bi's in Bi₂Se₃ by over half."], "structure": {"cell": {"a": 6.362, "c": 5.94}, "sites": [["Li", "4c", 0, 0.5, 0], ["Pd", "2a", 0, 0, 0], ["Pd", "8f", 0.25, 0.25, 0.25], ["Sn", "2b", 0, 0, 0.5]], "relaxed_in": "r²SCAN", "starting_structure": "a calculated one from the Alexandria database"}, "values": {"sites": {"Sn": {"isomer_shift_mm_per_s": 1.49, "quadrupole_splitting_mm_per_s": -0.24, "Vzz_1e21_V_per_m2": 2.91, "asymmetry": 0, "Vzz_axis": "along c (towards a neighbouring Pd)"}}}, "ground_state": {"method": "r²SCAN", "program": "dft", "energy_above_hull_meV_per_atom": 25, "magnetic_order": "none"}, "notes_on_the_results": {"notes": ["By Löwdin's projections, Sn's valence shell holds 1.33 s and 2.83 p electrons, of which the p orbital along the axis of Vzz holds 0.91 electrons, and the two across it 0.96 each on average. These counts move charge from anions to cations, so they compare only between sites with like neighbours, and to about 0.03 electron. In our tests an imbalance of under 0.2 electron followed the gradient poorly. In a few test crystals an s electron was worth about +3.6 mm/s of shift, and a p electron −0.4.", "The remaining notes are on the crystal's structure and ground state.", "The crystal lies 25 meV per atom above another structure of this formula, one built by analogy with a form of Li₂Pd₅Si, in space group Pbam."]}, "run_times": {"this_property": ["r²SCAN single point with electric field gradients (8 atoms, 15×15×15 k-mesh): 13 s on 16 vCPUs (Intel Xeon).", "r²SCAN single point with electric field gradients (8 atoms, 1,536 k-points): 20 s on 4 vCPUs (Intel Xeon).", "r²SCAN single point (8 atoms, 9×9×9 k-mesh): 13 s on 4 vCPUs (Intel Xeon).", "Together these used 5.7 vCPU-minutes."]}}